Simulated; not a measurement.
{"film": "amorphous In–Zn oxide (In:Zn = 2:1)", "defect": "an added H₂ molecule", "series": "H₂ molecules in amorphous In–Zn oxide (In:Zn = 2:1), from site to site", "method": "Plane-wave PAW DFT in our DFT code, at the one k-point (¼, ¼, ¼) and at the film's own fixed lattice. r²SCAN found the structures, with the middle of a smooth cutoff at 330 eV in the searches and then at 540 eV. HSE06, DD-PBE0 and HISS are single points at those structures, at 510 eV. DD-PBE0 has 1/ε∞ = 0.246 of exact exchange, by the film's calculated ε∞, and HISS is a double range-separated hybrid. An even number of electrons was relaxed without spin, and then tested for a lower magnetic state in r²SCAN, but in the hybrids only at saddles with a narrow gap. \"HSE06, relaxed\" is no single point, but has each structure converged again in HSE06. At each charge DFT relaxed starting structures about the site, and for a full shell that stayed there a learned potential proposed more. The lowest form at the site was taken, which needn't be the lowest in the cell. Where hops were searched, it then settled, step by step, into any lower minimum that it reaches with its electrons kept, either over less than 0.2 eV or, if that minimum is no hop away, by a way no higher than its lowest hop. Values are for the settled form unless they say otherwise. Only intact H₂ was searched, and a split pair may lie lower. Its turning is treated as a harmonic vibration, which is crude in a wide void. A formation energy has the Fermi level at the conduction edge, counts O from ½O₂ and H from ½H₂ at rest, and has Kumagai and Oba's correction for a charge's images. A level (q/q′) is the Fermi level at which those charges tie. Levels are counted from the same method's conduction edge in the perfect cell, with its atoms at rest, so a negative one is in the gap and a positive one in the band. That edge is at Γ, from a 2×2×2 mesh. Electrons that spread over more than a quarter of the atoms are the band's, and give no value. Atoms' shares and charges, lengths and harmonic wavenumbers are r²SCAN's. A free energy adds the ideal gas and three modes for each atom that comes or goes, and no other change in the film's vibrations or edges. To see whether the glass itself had relaxed, each full shell's form was undone, with any missing O put back in the best of up to 25 holes. A form one hop away wasn't, and may include such a gain. It's the end of one of the lowest few hops, and others may end lower. In, Ga and Zn count as bonded to O within 2.65, 2.35 and 2.5 Å, and to H within 2.45, 2.2 and 2.25. A bond to O is broken or made if it passes that by 0.15 Å on both sides. Coordinates are in Å from the O, the vacant site, the H or the middle of two H.", "film's_making": "The film is modelled by 8 cubic, periodic and stoichiometric cells of 168 atoms, with no surface and no hydrogen of their own. A learned potential cooled each from a melt, at 30 K/ps from 1,900 to 700 K, at no pressure. Most compositions were cooled more slowly, but those like this one then tend to crystallise. r²SCAN relaxed the cells to zero pressure, though a cube keeps a shear stress of about 1 GPa, and aged them: it put a vacancy (neutral, and +2) or a proton at each O, or a hydride beside each metal atom, relaxed, undid that and relaxed again, and kept any form that was over 0.04 eV lower with no O–O or metal–metal bond. A wider search can still find lower ones. A sputtered or ALD film isn't made so, and its structure may differ.", "known_errors": "At 34 sites r²SCAN's search was repeated with twice the effort and another seed. Of their 60 forms, 49 kept their energy within 0.05 eV. Seven came out lower, by up to 0.4 eV (about 30% of r²SCAN's gap), and four higher, by up to 0.75. Forms in five compositions were relaxed again in cells eight times as large, in r²SCAN at the lower cutoff and with no new search. Some bare vacancies then gave their electrons to the band, and fell by 0.4 to 1.5 eV (30% of r²SCAN's gap or more), so the small cell can hold forms that a film wouldn't. They were all three neutral ones whose filled level lay within 0.3 eV of the conduction edge, three of 13 from there to 0.7, and seven of nine at +1 within 0.6, but none of 13 deeper forms. With electrons kept at the defect, 39 levels moved by 0.05 eV (root mean square; 4% of that gap), and 81 formation energies by 0.06, but 20 others, in which more than five atoms move over 0.5 Å, by 0.18 (15%). At the same structures, 16 r²SCAN levels differed in VASP by 0.04 eV, and 40 formation energies by 0.07 (root mean squares; 3 and 5% of the gap). From each method's conduction edge, 29 levels lay on average 0.57 eV higher in r²SCAN than in the RPA with G₀W₀'s edge, and 0.40 higher in HSE06 (19 and 14% of G₀W₀'s gap). DD-PBE0's and HISS's differed from the RPA's by 2 and 5% of it (root mean squares), though their gaps are 17% wider.", "lab_check": "We found no measured energy of H₂ in such a film, so that is unchecked. In crystalline ZnO, r²SCAN's harmonic H–H stretch was 1.4% under the one that measured lines imply.", "cell": {"atoms": "In48 Zn24 O96", "side_Å": 13.03, "film's_density_g/cm³": 6.48}, "site": "cell 3, site 95, an O that was chosen beside its cell's widest void", "cell's_gap_eV": {"r²SCAN": 0.89, "HSE06": 1.87, "DD-PBE0": 2.52, "HISS": 2.75, "HSE06, relaxed": 1.94}, "charges": [{"charge": "0", "starting_structures": "33, of which 2 went to another place or bonding", "hydrogen_is": "one H on metal and a hydroxyl", "hydrogen": [{"nearest_O_Å": 0.992, "next_O_Å": 1.74, "between_those_O_Å": 2.66, "nearest_O's_metals": "In at 2.14 Å (5 O), In at 2.24 Å (6 O)", "other_H_Å": 3.409, "Bader_charge_e": 0.6}, {"nearest_O_Å": 2.643, "its_metals": "Zn at 1.64 Å (3 O), Zn at 1.75 Å (3 O)", "other_H_Å": 3.409, "Bader_charge_e": -0.42}], "from_the_chosen_site_Å": 0.87, "film's_change": {"furthest_move": "Zn by 0.99 Å", "move_over_0.5_Å": "4 Zn, 1 In and 1 O", "bonds_broken": "1 In–O and 4 Zn–O", "bonds_made": "1 In–O and 2 Zn–O"}, "atoms_within_3.5_Å_xyz": "O -0.64 0.05 -0.81; H -1.49 -0.45 -0.69; H 1.49 0.45 0.69; In -1.43 -0.19 1.87; O -0.19 -1.78 1.77; In 0.63 -1.26 -2.10; Zn 1.50 -0.85 1.86; In -1.17 1.97 -1.60; O -2.68 -1.26 0.30; Zn -1.16 -2.76 0.46; O -0.32 1.40 2.79; Zn 2.79 1.43 0.52; O 0.06 3.17 -0.34; O -0.36 -2.91 -1.26; O 1.31 0.50 -3.05; O 2.81 -1.18 -1.44; In 0.38 3.01 1.71; O -2.81 1.34 1.56", "H's_wavenumbers_cm⁻¹": [3184, 1539, 1127, 992, 930, 591], "formation_energy_eV": {"r²SCAN": -0.32, "HSE06": -0.32, "DD-PBE0": -0.33, "HISS": -0.39, "HSE06, relaxed": -0.33}, "a_lower_form_one_hop_away": {"hop": "the proton moves to another O", "barrier_in_r²SCAN_eV": 0.34, "formation_energy_eV": {"r²SCAN": -0.48, "HSE06": -0.5, "DD-PBE0": -0.51, "HISS": -0.63, "HSE06, relaxed": -0.51}}, "to_add_for_a_free_energy_eV": {"for its H, against 0.05 bar of H₂": {"100 °C": 0.75}}}], "notes": ["At charge 0, it settled outside the places or the bonding that were searched, and the values are for where it went."], "note_on_the_runs": "A run of rough relaxations has up to four, with the time of all and the steps of the longest.", "run_times": ["rough r²SCAN relaxations of a search, in our DFT code, 11 runs (168 to 170 atoms): 55 to 633 s each on 4 vCPUs (AMD EPYC).", "relaxations with a learned potential, and not DFT (170 atoms): 8 s on one shared H100.", "rough r²SCAN relaxations of a search, in our DFT code (168 atoms): 60 s on 8 vCPUs (AMD EPYC).", "r²SCAN relaxation and single point, in our DFT code, 2 runs (168 to 170 atoms): 213 to 217 s each on 8 vCPUs (AMD EPYC).", "single points in HSE06, DD-PBE0, HISS, with the search for lower states, in our DFT code, 2 runs (168 to 170 atoms): 38 to 44 s each on one H200.", "HSE06 relaxation and single point, in our DFT code, 2 runs (168 to 170 atoms): 21 to 24 s each on one H200.", "r²SCAN force constants by finite differences, in our DFT code (170 atoms): 507 s on 8 vCPUs (AMD EPYC).", "the molecule H₂ in each method, in our DFT code (2 atoms): 141 s on 8 vCPUs (AMD EPYC).", "single points in r²SCAN, HSE06, DD-PBE0, HISS, with the search for lower states, in our DFT code (168 atoms): 136 s on one H200.", "single points in HSE06, with the search for lower states, in our DFT code (168 atoms): 44 s on one H200."]}